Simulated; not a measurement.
{"series": "The ions of Ti(NHMe2)X4, in the gas", "what_changes": "the ligand X", "about": "These values are gathered from the members' own records, and the series may have further members that aren't given here. A pair of members is compared in the methods that have both. The methods disagree on it if two put it in opposite orders, each by more than any stated margin, and it's otherwise too close to tell if one is within that margin. Signs are counted likewise. A percentage is null where the mean size is within the margin. Agreement between methods doesn't show that they're right.", "quantities": [{"quantity": "the vertical ionisation energy, in eV", "methods_and_checks": ["Single points in PySCF, in a triple-zeta basis with diffuse functions (quadruple zeta for CCSD(T)), on ωB97X-D3(BJ) structures, with a shared spin–orbit shift and, unless the value is vertical, zero-point energy. A member may never have been made. The check that follows covers only the members that are marked as within it. On 24 measured vertical ionisation energies of transition metals' compounds (d⁰ and d¹⁰ halides and oxides, metallocenes and two carbonyls), ωB97M-V is off by a mean of 0.22 eV (2.3%), which passes the limit of 5% that was set beforehand, as do its trends."], "members": [{"member": "TiF4(NHMe2) (X = F)", "ωB97M-V": 11.13, "PBE0-D3(BJ)": 10.9, "r²SCAN-D4": 10.61, "B2GP-PLYP-D3(BJ)": 11.12}, {"member": "Ti(OMe)4(NHMe2) (X = OMe, methoxo)", "ωB97M-V": 9.2, "PBE0-D3(BJ)": 8.68, "r²SCAN-D4": 8.24, "B2GP-PLYP-D3(BJ)": 9.27}], "agreement": {"margin": 0.05, "all methods": {"on_each_member's_sign": {"agree": 2, "disagree": 0}, "on_each_pair's_order": {"agree": 1, "disagree": 0}}, "PBE0-D3(BJ) against ωB97M-V": {"on_each_member's_sign": {"agree": 2, "disagree": 0}, "on_each_pair's_order": {"agree": 1, "disagree": 0}, "mean_difference": -0.375, "mean_absolute_difference_as_percent_of_the_mean_size": 3.7, "mean_absolute_difference_in_changes_between_members_as_percent_of_their_mean_size": 15.0}, "r²SCAN-D4 against ωB97M-V": {"on_each_member's_sign": {"agree": 2, "disagree": 0}, "on_each_pair's_order": {"agree": 1, "disagree": 0}, "mean_difference": -0.74, "mean_absolute_difference_as_percent_of_the_mean_size": 7.3, "mean_absolute_difference_in_changes_between_members_as_percent_of_their_mean_size": 22.8}, "B2GP-PLYP-D3(BJ) against ωB97M-V": {"on_each_member's_sign": {"agree": 2, "disagree": 0}, "on_each_pair's_order": {"agree": 1, "disagree": 0}, "mean_difference": 0.03, "mean_absolute_difference_as_percent_of_the_mean_size": 0.4, "mean_absolute_difference_in_changes_between_members_as_percent_of_their_mean_size": 4.1}}}, {"quantity": "the adiabatic ionisation energy, in eV", "methods_and_checks": ["Single points in PySCF, in a triple-zeta basis with diffuse functions (quadruple zeta for CCSD(T)), on ωB97X-D3(BJ) structures, with a shared spin–orbit shift and, unless the value is vertical, zero-point energy. A member may never have been made. Each ion has the lowest form that any start reached. Other isomers weren't searched for, and may lie lower. The check that follows covers only the members that are marked as within it. On 23 measured adiabatic ionisation energies of transition metals' compounds (small oxides, carbonyls, Cp compounds and three monofluorides), ωB97M-V is off by a mean of 0.22 eV (2.9%), which passes the limit of 5% that was set beforehand, as do its trends."], "members": [{"member": "TiF4(NHMe2) (X = F)", "note": "TiF4(NHMe2)⁺ has 1 stretched or broken Ti–N bond (4.59 Å). Without the long bond, its pieces are TiF4 (Hirshfeld charge +0.11) and C2H7N (Hirshfeld charge +0.89). So this value isn't comparable with an intact ion's.", "ωB97M-V": 8.81, "PBE0-D3(BJ)": 8.61, "r²SCAN-D4": 8.57, "B2GP-PLYP-D3(BJ)": 8.83}, {"member": "Ti(OMe)4(NHMe2) (X = OMe, methoxo)", "note": "Ti(OMe)4(NHMe2)⁺ has 1 stretched or broken Ti–N bond (3.55 Å). Without the long bond, its pieces are C4H12O4Ti (Hirshfeld charge +0.26) and C2H7N (Hirshfeld charge +0.74). DFT tends to favour such a sharing of the charge falsely. So this value isn't comparable with an intact ion's.", "ωB97M-V": 7.54, "PBE0-D3(BJ)": 7.27, "r²SCAN-D4": 7.24, "B2GP-PLYP-D3(BJ)": 7.46}], "agreement": {"margin": 0.05, "all methods": {"on_each_member's_sign": {"agree": 2, "disagree": 0}, "on_each_pair's_order": {"agree": 1, "disagree": 0}}, "PBE0-D3(BJ) against ωB97M-V": {"on_each_member's_sign": {"agree": 2, "disagree": 0}, "on_each_pair's_order": {"agree": 1, "disagree": 0}, "mean_difference": -0.235, "mean_absolute_difference_as_percent_of_the_mean_size": 2.9, "mean_absolute_difference_in_changes_between_members_as_percent_of_their_mean_size": 5.5}, "r²SCAN-D4 against ωB97M-V": {"on_each_member's_sign": {"agree": 2, "disagree": 0}, "on_each_pair's_order": {"agree": 1, "disagree": 0}, "mean_difference": -0.27, "mean_absolute_difference_as_percent_of_the_mean_size": 3.3, "mean_absolute_difference_in_changes_between_members_as_percent_of_their_mean_size": 4.7}, "B2GP-PLYP-D3(BJ) against ωB97M-V": {"on_each_member's_sign": {"agree": 2, "disagree": 0}, "on_each_pair's_order": {"agree": 1, "disagree": 0}, "mean_difference": -0.03, "mean_absolute_difference_as_percent_of_the_mean_size": 0.6, "mean_absolute_difference_in_changes_between_members_as_percent_of_their_mean_size": 7.9}}}, {"quantity": "the adiabatic electron affinity, in eV", "methods_and_checks": ["Single points in PySCF, in a triple-zeta basis with diffuse functions (quadruple zeta for CCSD(T)), on ωB97X-D3(BJ) structures, with a shared spin–orbit shift and, unless the value is vertical, zero-point energy. A member may never have been made. Each ion has the lowest form that any start reached. Other isomers weren't searched for, and may lie lower. The check that follows covers only the members that are marked as within it. On 36 measured adiabatic electron affinities of transition metals' compounds (mostly oxides and carbonyls, with only two halides), ωB97M-V is off by a mean of 0.20 eV (9.8%), which passes the limit of 12% that was set beforehand, as do its trends."], "members": [{"member": "TiF4(NHMe2) (X = F)", "ωB97M-V": 1.25, "PBE0-D3(BJ)": 1.03, "r²SCAN-D4": 0.61, "B2GP-PLYP-D3(BJ)": 1.08}, {"member": "Ti(OMe)4(NHMe2) (X = OMe, methoxo)", "ωB97M-V": 0.51, "PBE0-D3(BJ)": 0.31, "r²SCAN-D4": 0.02, "B2GP-PLYP-D3(BJ)": 0.16}], "agreement": {"margin": 0.05, "all methods": {"on_each_member's_sign": {"agree": 1, "disagree": 0, "too_close_to_tell": 1}, "on_each_pair's_order": {"agree": 1, "disagree": 0}}, "PBE0-D3(BJ) against ωB97M-V": {"on_each_member's_sign": {"agree": 2, "disagree": 0}, "on_each_pair's_order": {"agree": 1, "disagree": 0}, "mean_difference": -0.21, "mean_absolute_difference_as_percent_of_the_mean_size": 23.9, "mean_absolute_difference_in_changes_between_members_as_percent_of_their_mean_size": 2.7}, "r²SCAN-D4 against ωB97M-V": {"on_each_member's_sign": {"agree": 1, "disagree": 0, "too_close_to_tell": 1}, "on_each_pair's_order": {"agree": 1, "disagree": 0}, "mean_difference": -0.565, "mean_absolute_difference_as_percent_of_the_mean_size": 64.2, "mean_absolute_difference_in_changes_between_members_as_percent_of_their_mean_size": 20.3}, "B2GP-PLYP-D3(BJ) against ωB97M-V": {"on_each_member's_sign": {"agree": 2, "disagree": 0}, "on_each_pair's_order": {"agree": 1, "disagree": 0}, "mean_difference": -0.26, "mean_absolute_difference_as_percent_of_the_mean_size": 29.5, "mean_absolute_difference_in_changes_between_members_as_percent_of_their_mean_size": 24.3}}}, {"quantity": "the peak of the total cross section for ionisation by electrons, in Å²", "methods_and_checks": ["The binary-encounter-Bethe (BEB) model, on PySCF's Hartree–Fock orbitals with its threshold moved to DFT's ionisation energy, or on G₀W₀'s levels from ωB97X-D3(BJ). Both have core potentials beyond Ne. On 1 measured peak cross section of a transition metal's compound, BEB on Hartree–Fock's levels is off by 0.30 Å² (2.0%), but that is too few to judge."], "members": [{"member": "TiF4(NHMe2) (X = F)", "BEB on Hartree–Fock's levels": 13.4, "BEB on G₀W₀'s levels": 15.9}, {"member": "Ti(OMe)4(NHMe2) (X = OMe, methoxo)", "BEB on Hartree–Fock's levels": 28.6, "BEB on G₀W₀'s levels": 33.3}], "agreement": {"BEB on G₀W₀'s levels against BEB on Hartree–Fock's levels": {"on_each_member's_sign": {"agree": 2, "disagree": 0}, "on_each_pair's_order": {"agree": 1, "disagree": 0}, "mean_difference": 3.6, "mean_absolute_difference_as_percent_of_the_mean_size": 17.1, "mean_absolute_difference_in_changes_between_members_as_percent_of_their_mean_size": 14.5}}}, {"quantity": "the mean static electronic polarisability, in Å³", "methods_and_checks": ["ωB97M-V without its VV10 term, in PySCF, with all electrons in x2c-TZVPPall and diffuse functions. The polarisability is the electronic part alone, from the dipole in small static fields. The check that follows covers only the members that are marked as within it. On 16 measured polarisabilities (of hydrides, halides, three metallocenes and OsO4), ωB97M-V is off by a mean of 0.31 Å³ (3.6%), which passes the limit of 6% that was set beforehand, as do its trends."], "members": [{"member": "TiF4(NHMe2) (X = F)", "ωB97M-V": 10.4}, {"member": "Ti(OMe)4(NHMe2) (X = OMe, methoxo)", "ωB97M-V": 21.4}]}]}